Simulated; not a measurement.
{"step": "COOH* → CO2* + H*", "face": "D0₂₃-ZrAl₃(110)", "about": "Part of a network of reactions for the thermal atomic layer deposition of ZrAl3 on itself. The slab was cut from the crystal at rev-vdW-DF2's lattice (a = 4.007, c = 17.296 Å), and is 8.6 Å thick, with its lowest 57% of atoms held and Al outermost. In rev-vdW-DF2 it had the lowest surface energy of 26 endings of 5 low-index faces that aren't polar, each in its smallest cell, at chemical potentials midway between those of the film's equilibria with its two neighbouring solids. In rev-vdW-DF2's tests of this slab with Cl, CO and an adatom, a finer k-mesh than the energies' moved an energy of adsorption by up to 0.03 eV (1.9%), a wider cell (where the site was the same) by 0.01 eV (0.7%), and more held layers by 0.05 eV (3.6%), where the percentages are of those energies' mean size. The film is taken to be this form of the crystal, though it may grow in another, or be amorphous.", "method": "Plane-wave PAW DFT in our DFT code. rev-vdW-DF2 made the structures and vibrations, from starts that learned potentials proposed, and r²SCAN+rVV10, optB88-vdW and RPBE are single points on those structures. optB88-vdW is close kin to rev-vdW-DF2, so their agreement shows little, and RPBE has no dispersion, so it binds large fragments too weakly. A star marks what is adsorbed. Each fragment is alone in its cell on a clean face, where a film that grows is crowded and rough. Energies are electronic, with no zero-point energy unless they say so. The slab is Al66Zr18, with its lowest 48 atoms held, in a cell of 1.47 nm² by 25 Å, with a dipole correction. Its k-mesh is 2×2 shifted for structures and 3×3 shifted for energies, which are extrapolated from a Gaussian smearing of 0.2 eV. Each energy had a search for lower electronic states. rev-vdW-DF2's also tested for a magnet, and the other methods have spin only where it found one. Wavenumbers are with the slab held still, so by the reduced mass the stretch of a bond to one of its atoms is too low, by up to about half where that atom is much the lighter. Reactants and products are each at their lowest found, and apart, from runs that aren't among those timed here. Atoms count as bonded within 1.22 times the sum of their covalent radii plus 0.1 Å, and hollows of different stacking aren't told apart.", "search": "The learned potential PET-MAD began 18 scans and 40 guesses with the bonds half made, and refined the lowest, which it also tried at 24 other places. Another learned potential climbed from 32 copies of the lowest tops. DFT tried 3 of the lowest paths, and a lower one may exist. Moves between sites and conformers are taken to be faster than the step. One calculator jumped between all these structures, which is the likely cause of any warning on its trajectory's energy.", "known_errors": ["Against 15 barriers of small molecules on Ru, Rh, Ir and NiAl, derived from measurements (three are those of functionals that match molecular beams, one of them RPBE), the mean absolute error was 0.41 eV (46% of the mean size) in rev-vdW-DF2, 0.50 (55%) in r²SCAN+rVV10, 0.35 (39%) in optB88-vdW and 0.16 (18%) in RPBE. On average rev-vdW-DF2 put the 7 from the gas 0.56 eV (77%) too low, the 5 splittings on the surface 0.29 eV (31%) too low and the 3 recombinations 0.28 eV (22%) too high. In rev-vdW-DF2, 29 differences between them of over 0.2 eV (0.87 on average) were 58% off, and 86% had the right sign. So rev-vdW-DF2 missed our pass mark (0.2 eV and 25%, with differences under 50% off and 85% right in sign). RPBE met it. Trends between faces are barely tested. No measured case had a halogen, a precursor or a large ligand, or was on Mo or a silicide.", "A random 162 steps were searched again on PET-MAD alone, about three times as hard and from another seed. In rev-vdW-DF2 its top was over 0.1 eV lower (about 14% of a typical barrier) in 24, and that much higher in 11. Only 10 of the lower ones were converged saddles that lead to the products, and those were at most 0.5 eV lower.", "As a test of the program alone, VASP made r²SCAN+rVV10 single points on the same structures for 1099 steps of smaller fragments without spin. Its barriers differed from our DFT code's by a mean 0.004 eV (0.6% of their mean size), and by at most 0.03."], "outcome": "The top is a saddle that was converged on DFT's forces, with a negative curvature along its mode. DFT relaxations from its two sides gave the structures before and after it. Those could stop at 0.05 eV/Å, so either may be a shelf and no true minimum.", "top_above_the_reactants_eV": {"rev-vdW-DF2": 1.23, "r²SCAN+rVV10": 1.36, "optB88-vdW": 1.26, "RPBE": 1.39, "range": "0.16 eV, 12% of their mean size (0.13 eV without RPBE)"}, "reaction_energy_eV": {"rev-vdW-DF2": -0.13, "r²SCAN+rVV10": -0.06, "optB88-vdW": -0.15, "RPBE": 0.13, "range": "0.28 eV, 238% of their mean size (0.09 eV without RPBE)", "signs": "differ, but only by RPBE's"}, "rates": {"about": "By transition-state theory, at kT/h over the highest in free energy of the top and the two sides, with no tunnelling, diffusion or count of equivalent paths. Where two fragments meet, a constant is per site, and is to be multiplied by both coverages. The adsorbate's atoms vibrate harmonically on a rigid slab, with imaginary modes and those under 50 cm⁻¹ raised to that, which understates the entropy of what is loosely bound.", "°C": [200, 300, 400], "forward": {"rev-vdW-DF2_zero_point_change_to_the_top_eV": -0.23, "rev-vdW-DF2_prefactor_over_the_top_at_300_°C_per_s": "4.2e+12", "log10_rate_constant_per_s": {"rev-vdW-DF2": [1.9, 3.8, 5.2], "r²SCAN+rVV10": [0.5, 2.7, 4.2], "optB88-vdW": [1.6, 3.6, 5.0], "RPBE": [0.1, 2.4, 4.0], "range": [1.8, 1.4, 1.2], "range_without_RPBE": [1.4, 1.1, 1.0]}}, "backward": {"rev-vdW-DF2_zero_point_change_to_the_top_eV": -0.06, "rev-vdW-DF2_prefactor_over_the_top_at_300_°C_per_s": "1.2e+13", "log10_rate_constant_per_s": {"rev-vdW-DF2": [-0.9, 1.6, 3.4], "r²SCAN+rVV10": [-1.5, 1.1, 2.9], "optB88-vdW": [-1.4, 1.1, 3.0], "RPBE": [0.2, 2.5, 4.1], "range": [1.7, 1.4, 1.2], "range_without_RPBE": [0.6, 0.5, 0.5]}}}, "in_rev-vdW-DF2": {"apart": {"COOH*": "O to 1 Al; C to 1 Al", "H*": "H to 2 Al", "CO2*": "O to 1 Al (×2); C to 2 Al and 1 Zr"}, "along_the_path": {"before": {"eV_against_the_top_on_the_structures_mesh": -1.18, "parting_O3–H4_Å": 0.98, "bonded": "O to 1 Al; C to 1 Al"}, "top": {"eV_against_the_top_on_the_structures_mesh": 0.0, "parting_O3–H4_Å": 1.41, "bonded": "O to 1 Al; C to 2 Al"}, "after": {"eV_against_the_top_on_the_structures_mesh": -1.27, "parting_O3–H4_Å": 3.49, "bonded": "O to 1 Al; C to 1 Al; H to 2 Al and 1 Zr"}}, "at_the_top": {"bonds_to_the_slab_Å": {"O1–Al(s)": [1.84], "C2–Al(s)": [2.04, 2.49]}, "own_bonds_Å": {"O1–C2": 1.32, "C2–O3": 1.27}, "bader_charge_e": -1.67, "bader_charges_e": {"O1": -1.32, "C2": 0.82, "O3": -1.08, "H4": -0.08}, "work_function_eV": {"clean": 4.21, "with_it": 4.58}, "largest_move_of_a_slab_atom_Å": 0.26, "wavenumbers_cm-1": "1375i 124 142 221 252 391 460 633 733 816 1181 1429", "structure_Å": "O1 0.00 0.00 1.79; C2 -1.17 -0.48 1.42; O3 -2.24 0.08 1.81; H4 -3.09 -0.17 0.70; Al(s) 0.83 0.32 0.17; Al(s) -1.37 -1.96 0.03"}}, "run_times": ["a search for a fragment's poses with the learned potential PET-MAD (88 atoms): 826 s on 16 vCPUs (Intel Xeon).", "a search for a step's saddles with the learned potential PET-MAD (88 atoms): 1,724 s on 16 vCPUs (Intel Xeon).", "rev-vdW-DF2 search for a saddle and its ends in our DFT code, with the learned potential PET-MAD choosing the steps (88 atoms): 623 s on 16 vCPUs (AMD EPYC).", "rev-vdW-DF2 relaxation of a slab in our DFT code (84 atoms): 34 s on 16 vCPUs (Intel Xeon).", "rev-vdW-DF2 single point on a slab in our DFT code, with a search for lower electronic states, 3 runs (84 to 88 atoms): 63 to 275 s each on 16 vCPUs (AMD EPYC, Intel Xeon).", "r²SCAN+rVV10 single point on a slab in our DFT code, with a search for lower electronic states, 2 runs (84 to 88 atoms): 99 to 110 s each on 16 vCPUs (AMD EPYC).", "optB88-vdW single point on a slab in our DFT code, with a search for lower electronic states, 2 runs (84 to 88 atoms): 56 to 96 s each on 16 vCPUs (AMD EPYC, Intel Xeon).", "RPBE single point on a slab in our DFT code, with a search for lower electronic states, 2 runs (84 to 88 atoms): 31 to 99 s each on 16 vCPUs (AMD EPYC, Intel Xeon).", "searches for saddles and their ends with a learned potential, and not DFT (88 atoms): 21 s on one shared H100.", "rev-vdW-DF2 force constants of an adsorbate by finite differences in our DFT code (88 atoms): 300 s on 16 vCPUs (AMD EPYC)."]}